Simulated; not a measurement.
{"formula": "Cu2HgGeSe2S2", "space_group": "Fmm2", "property": "Bader charges", "method": {"name": "r²SCAN, with Bader's analysis of the density", "program": "our DFT code", "known_error": "In our tests on over 100 crystals, our DFT code's and VASP's mean charges of an element differed by 0.01 e in the median, and by about 0.3 e at most, in perchlorates, where our DFT code's match a calculation with all the electrons."}, "notes": ["A Bader charge is not an oxidation state: in a salt it's usually smaller, and in an alloy it also counts how the atoms share the space.", "Our own script averages the atoms' charges, and gives any maximum of the density on a bond between two like atoms of a non-metal or metalloid to those atoms.", "The values leave out spin–orbit coupling.", "The remaining notes are on the crystal's structure and ground state.", "The ground state's two gaps alone don't show whether spin–orbit coupling has inverted the bands.", "r²SCAN puts Cu's and Ag's filled d levels too high, so such a compound's gap is typically 0.6 to 1.1 eV too narrow, and can close."], "values": {"mean_charges_e": {"Cu": 0.49, "Hg": 0.5, "Ge": 1.15, "Se": -0.56, "S": -0.76}, "mean_basin_volumes_Å3": {"Cu": 14.6, "Hg": 24.9, "Ge": 15.1, "Se": 27.4, "S": 24.1}}, "structure": {"cell": {"a": 7.966, "b": 8.006, "c": 10.794}, "sites": [["Cu", "8b", 0.25, 0.25, 0], ["Hg", "4a", 0, 0, 0.2334], ["Ge", "4a", 0, 0, 0.7306], ["Se", "8c", 0, 0.2288, 0.8725], ["S", "8d", 0.2246, 0, 0.6008]], "relaxed_in": "r²SCAN", "starting_structure": "a calculated one from the Open Quantum Materials Database"}, "ground_state": {"method": "r²SCAN", "program": "our DFT code", "energy_above_hull_meV_per_atom": 23, "magnetic_order": "none"}, "run_times": {"this_property": ["Our DFT code, r²SCAN single point with Bader charges (8 atoms, 245 k-points): 24 s on 4 vCPUs (AMD EPYC)."]}}